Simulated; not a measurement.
{"formula": "AgMg2InSe4", "space_group": "Cm", "property": "point defect", "of": {"defect": "Mg on In's site"}, "method": {"name": "r²SCAN+rVV10 supercell at one k-point, searched from several starting structures in PBEsol, corrected for its size, and set against HSE06's band edges", "program": "VASP 6.6.1, with our DFT code for the band edges and the permittivity, and pydefect 0.10.1 for the correction", "known_error": "This sort of defect wasn't checked systematically, but donors' levels deeper than 0.1 eV were 0.4 eV from measured ones on average, and anion vacancies' 0.6 eV, and localised holes were up to 0.8 eV too deep; formation energies were 0.5 eV off for Schottky and Frenkel pairs, nearly all in halides, and a like calculation of neutral oxygen vacancies was 0.8 eV off."}, "notes": ["Charges from +1 to −1 were calculated, in a supercell of 48 atoms whose images lie 10.1 Å apart. There, at one mean-value k-point, away from Γ, VASP relaxed eight defect structures with PBEsol, and then, with r²SCAN+rVV10, the best at each charge that the defect held. A relaxation stops, often at its first step in the second functional, once it is predicted to gain under 4 meV more in the first or 8 meV in the second, and that gain is counted. One that runs out of steps may have up to 50 meV left. The size correction (after Kumagai and Oba) uses a static permittivity of 8.3 to 9.8 by axis.", "Only the nearest neighbours are listed, so longer bonds may be left out.", "The remaining notes are on the crystal's structure and ground state.", "r²SCAN+rVV10 puts Cu's and Ag's filled d levels too high, so such a compound's gap is typically 0.6 to 1.1 eV too narrow, and can close."], "caution": "Some of these results are doubtful; see the notes after them.", "structure": {"cell": {"a": 15.444, "b": 4.238, "c": 7.34, "beta": 117.11}, "sites": [["Ag", "2a", 0, 0, 0], ["Mg", "2a", 0.2277, 0, 0.5757], ["Mg", "2a", 0.7388, 0, 0.0929], ["In", "2a", 0.4761, 0, 0.52], ["Se", "2a", 0.1876, 0, 0.2022], ["Se", "2a", 0.413, 0, 0.7843], ["Se", "2a", 0.6687, 0, 0.6945], ["Se", "2a", 0.9296, 0, 0.2799]], "relaxed_in": "r²SCAN+rVV10", "starting_structure": "a calculated one, made by putting other elements into a structure from the Materials Project or the Crystallography Open Database and relaxing it with the learned potential PET-OMat"}, "values": {"host_band_gap_eV": 1.16, "stable_charges": [0, -1], "further_charges_may_be_stable": true, "transition_levels": [{"charges": "0/-1", "above_valence_band_eV": 0.43, "below_conduction_band_eV": 0.72}], "formation_energy_with_fermi_level_at_valence_band_top_eV": {"0": 0.44, "-1": 0.87}, "formation_energy_with_fermi_level_in_mid_gap_eV": 0.29, "growth_for_these_energies": {"favours_the_defect": "most", "chemical_potentials_from_elements_at_0_K_eV": {"Mg": -2.88, "In": -1.71}, "in_equilibrium_with": ["the phases into which the crystal would decompose, in its place", "solid MgSe from the Materials Project", "solid AgInSe₂ from the Materials Project", "solid Ag₂Se from the Materials Project", "solid MgSe₂ from the Materials Project"]}, "opposite_growth": {"chemical_potentials_from_elements_at_0_K_eV": {"Mg": -2.41, "In": -0.92}, "in_equilibrium_with": ["the phases into which the crystal would decompose, in its place", "elemental Ag", "solid MgSe from the Materials Project", "solid AgInSe₂ from the Materials Project", "solid MgIn₂Se₄ from the Materials Project"], "adds_to_formation_energy_eV": 0.32}, "unpaired_electrons": {"0": 1, "-1": 0}}, "ground_state": {"method": "r²SCAN+rVV10", "program": "our DFT code", "energy_above_hull_meV_per_atom": 36, "magnetic_order": "none"}, "notes_on_the_results": {"notes": ["Aligned by the mean electrostatic potential, HSE06's valence-band top lies 0.41 eV below r²SCAN+rVV10's, and its conduction-band bottom 0.19 eV above r²SCAN+rVV10's, whose gap is 0.57 eV with the supercell's settings. Unless it is said below, a deep level stays put while those edges move, so its depth changes by that edge's shift.", "At the level (0/−1) the hole is localised on and around one Se (one with 2 Ag and 2 Mg neighbours), though it is at the point of spreading. Its energy is taken from the orbital that it empties, in the distorted cell with that orbital filled, since r²SCAN would spread it out, and moves with the valence-band top from r²SCAN to HSE06. In our tests holes that spread this far over their neighbours came out 0.2 to 0.3 eV too deep in a cell of the usual size. It isn't known whether the defect can turn positive, since no starting structure put a second hole into the first one's distortion.", "At a charge of −1, it has 4 Se at 2.50 to 2.61 Å, where In had 4 Se at 2.54 to 2.65 Å. At a charge of 0 the defect has the localised hole. 30% of its orbital is on one Se, with 36% in all on three Ag and 27% in all on two more Se, up to 6.4 Å away. The first Se's 2 bonds to Mg, of 2.49 Å, lengthen by between 0.15 and 0.18 Å, and its 2 bonds to Ag, of 2.59 Å, lengthen by between 0.14 and 0.22 Å.", "These energies put the crystal 36 meV per atom above its competing phases of other formulas, so it is taken as level with them, which narrows the chemical potentials' range or fixes them.", "The following capture's numbers are only for information, and aren't settled, since the carrier is loosely trapped, and in GaN such a one's emission came out 0.8 eV too low. At a charge of 0 the defect can capture an electron from the conduction-band bottom, which frees 0.73 eV. The atoms then move, by 3.4 amu^½ Å in mass-weighted distance, and give 0.46 eV to phonons, so the emission peaks at 0.26 eV. Of that relaxation, 0.10 eV is the correction for the cell's size, mostly for the ions' polarisation beyond it. The motion and its forces are only those within the cell. By the forces that set off that motion, the phonons' mean energy is 27 meV, and so the Huang–Rhys factor is 17. That makes the band 0.26 eV wide at half its height in the cold, and 0.38 eV at 300 K. The two states' parabolas cross 0.04 eV up, which is the classical barrier to capture without light. Any error in HSE06's gap passes into these energies.", "With the Fermi level less than 0.29 eV below the conduction-band bottom its energy is below zero, so it would form until it had pushed the Fermi level back."]}, "run_times": {"this_property": ["Our DFT code, r²SCAN single point, 2 runs (8 atoms): 10 s (48 k-points) and 22 s (200 k-points) on 4 vCPUs (AMD EPYC).", "Our DFT code, r²SCAN single point with band energies (8 atoms, 120 k-points, bands at 146 k-points): 12 s on 16 vCPUs (AMD EPYC).", "Our DFT code, r²SCAN single point with band energies (8 atoms, 120 k-points, bands at 21 k-points): 20 s on 4 vCPUs (AMD EPYC).", "Our DFT code, HSE06 single point with band energies (8 atoms, 80 k-points, bands at 1 k-point): 86 s on 16 vCPUs (AMD EPYC).", "Our DFT code, r²SCAN single point with band energies (8 atoms, 108 k-points, bands at 4 k-points): 17 s on 4 vCPUs (AMD EPYC).", "Our DFT code, r²SCAN DFPT Γ-point phonons, permittivity and Born charges with their ground state (8 atoms, 200 k-points, further k-points of its own for the field's response): 2.0 min on 16 vCPUs (AMD EPYC).", "pydefect, finite-size charge corrections, 11 runs: 2 to 3 s each on 4 vCPUs (AMD EPYC), summing to 25 s.", "Its runs, timed or not, include those on the perfect crystal, and any on an element, but not those behind its hull of competing phases."]}}